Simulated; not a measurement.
{"material": "amorphous SiO₂/largely crystalline HfO₂ with an oxide layer of 50% Mg and 50% Rb", "family": "dipole layers between amorphous silica and largely crystalline hafnia", "design": {"dopant": "Rb", "codopant": "Mg", "share": 50}, "added_cations_1e14_per_cm2": {"Mg": 3.63, "Rb": 3.63}, "method": "Learned potentials made this structure. NEP89 quenched the two films, and PET-MAD relaxed them, and then, with every mass set to 25 u, melted the middle of the stack at 5000 K, held it at 3200 K for 4.5 ps, cooled it to 1400 K in 9 ps and then to 100 K, and relaxed it. r²SCAN at 500 eV (PAW, Γ point, dipole correction) then relaxed it for up to 12 steps, towards 0.12 eV/Å. Atoms tagged 0 stayed where the potentials put them, and those tagged 2 moved as one body. The undoped stacks' and crystalline oxides' values were calculated beforehand in the DFT code, with the same PAW files. A threshold shift is the vacuum step of a blank, which is the same stack with a layer of HfO₂, less this stack's.", "check_against_measurements": "This method missed its check: for six elements, differences between mean shifts were 0.32 V off, where 0.25 was allowed and predicting no change gives 0.44. That supports a large change's direction, and not its size. The other quantities are unchecked. No measured shift was compared for Rb.", "limits": "There is no silicon channel, gate metal or fixed charge, and the layer was put at the interface by hand. The potentials have no explicit long-range electrostatics. PET-MAD's energies favour large dipoles more than r²SCAN's do, so it probably exaggerates differences between layers. The slab's free faces can set its gap. The melt's height is fixed by an assumed volume for each oxide, which the added thickness mostly repeats.", "note": "This is one small glass. Its step scatters from glass to glass by 0.6 to 1.2 V, depending on the layer, so only the mean of many is a prediction. A state's shares are as the DFT code divides it among the atoms, and another division would give other shares.", "zero_of_the_shifts": "The blank only adds HfO₂ to HfO₂, which should shift nothing, yet its vacuum step lies 0.26 ± 0.05 V from that of the stack with no layer, for an unknown cause. So the zero of these shifts is unsure by about that much, and those from the blank were mostly more negative than the measured ones.", "threshold_shift_of_all_cells_V": {"mean": -1.329, "standard_error": 0.092, "cells": 126, "mean_from_the_stack_with_no_layer": -1.071}, "r2SCAN": {"vacuum_step_hafnia_less_silica_eV": 0.75, "slab_gap_eV": 2.954, "highest_filled_state_shares": {"Si": 0.0, "O": 0.94, "Hf": 0.06, "Mg": 0.0, "Rb": 0.0}, "lowest_empty_state_shares": {"Si": 0.2, "O": 0.67, "Hf": 0.0, "Mg": 0.1, "Rb": 0.03}, "threshold_shift_V": -2.667, "largest_force_left_eV_per_angstrom": 0.581, "dopants": {"Mg": {"effective_coordination_number": 3.44, "oxygen_bond_angstrom": 1.931, "share_of_its_oxygens_on_Si": 0.85, "share_of_its_oxygens_on_Hf": 0.23}, "Rb": {"effective_coordination_number": 6.77, "oxygen_bond_angstrom": 2.921, "share_of_its_oxygens_on_Si": 0.65, "share_of_its_oxygens_on_Hf": 0.5}}, "Si_O_Si_bridges": 41, "oxygens_on_one_Si": 14, "O_O_bonds": 0}, "structure_from_the_learned_potentials": {"cell_angstrom": [10.5, 10.5, 28.0], "elements": "Si Si O O Si O Si O O O O O Si O O O Si O O O O Si O O Si O O O O O Si O O O O O O Si O O Si O O O Si O O O O O O Si O Si O O O Si O Si Si O Si Si Si Si Si O Si O Si O O O O Hf O Hf O O Hf O O Hf Hf Hf O Hf Hf O Hf O O O O O O O O Hf Hf O O O Hf Hf O Hf O O O O O Hf O O Hf Hf O O O Hf O O O O O Hf O O O Hf Hf O O O O Hf Hf Hf O O O O Mg Rb Mg O Rb O O O O Rb Mg Mg Rb O", "tags": "11101100101010010100111100111001100011101110011100100000011110100000011022212222111112112111122221212221221222112112221111211121112221221121212111111111111111", "positions_angstrom": [[0.927, 7.733, 13.409], [3.049, 5.47, 12.579], [9.664, 7.762, 9.667], [8.092, 8.083, 7.494], [0.007, 1.992, 8.536], [10.032, 7.502, 12.438], [3.524, 4.917, 7.52], [3.116, 3.634, 6.575], [1.836, 8.402, 9.065], [4.098, 6.416, 5.028], [3.623, 6.291, 11.271], [0.769, 2.7, 5.599], [2.839, 10.034, 12.195], [2.774, 8.664, 5.998], [2.64, 6.227, 7.161], [9.927, 3.235, 12.464], [5.498, 5.743, 5.66], [4.188, 5.368, 13.648], [1.29, 6.825, 5.072], [4.812, 10.078, 5.592], [6.18, 0.097, 11.068], [4.404, 6.153, 9.885], [1.768, 6.394, 13.031], [3.416, 9.641, 10.711], [6.309, 0.128, 5.786], [5.06, 5.32, 7.167], [8.507, 9.318, 11.263], [4.365, 7.637, 9.182], [3.525, 4.943, 9.13], [6.863, 2.955, 7.229], [2.055, 2.389, 6.555], [5.152, 1.804, 9.093], [2.388, 1.092, 12.13], [10.346, 6.828, 7.413], [1.585, 2.335, 8.113], [8.13, 5.674, 8.507], [1.588, 9.071, 12.709], [9.012, 2.735, 11.254], [5.417, 2.524, 11.741], [6.619, 6.899, 5.604], [3.456, 2.816, 15.974], [10.165, 0.469, 8.336], [7.957, 6.604, 11.085], [3.594, 10.123, 8.027], [2.75, 7.057, 5.767], [10.25, 2.444, 10.12], [5.904, 5.523, 9.991], [7.427, 1.825, 9.65], [6.418, 1.572, 5.027], [9.166, 7.465, 5.172], [8.306, 1.376, 11.951], [3.431, 10.082, 6.421], [10.021, 4.987, 5.662], [7.791, 7.989, 5.887], [2.642, 0.963, 6.057], [6.151, 4.342, 5.053], [6.517, 0.387, 7.371], [7.524, 10.42, 11.954], [4.018, 9.782, 13.286], [3.314, 8.954, 9.236], [5.906, 1.635, 10.547], [9.66, 3.036, 7.582], [7.494, 5.38, 10.069], [9.029, 7.041, 8.333], [10.364, 6.546, 5.802], [6.956, 3.012, 5.596], [6.589, 1.735, 8.257], [8.534, 3.008, 5.2], [9.867, 3.431, 6.007], [2.523, 3.992, 12.118], [9.023, 7.808, 11.238], [7.341, 9.453, 5.334], [6.093, 7.585, 22.967], [8.485, 9.334, 20.96], [3.285, 0.584, 22.914], [5.663, 7.691, 17.656], [5.764, 2.334, 21.156], [9.902, 0.581, 21.445], [6.092, 0.585, 22.967], [3.236, 9.335, 20.958], [0.259, 7.451, 17.362], [1.823, 4.048, 19.145], [2.025, 3.038, 16.806], [2.882, 2.276, 18.87], [0.384, 4.125, 17.671], [7.237, 9.334, 22.544], [1.868, 7.865, 18.552], [8.368, 2.293, 18.791], [4.651, 7.584, 21.44], [7.174, 0.577, 18.972], [3.052, 9.477, 18.904], [4.269, 6.079, 17.349], [9.651, 9.08, 17.174], [5.764, 5.834, 21.155], [3.235, 2.335, 20.958], [0.843, 0.581, 22.97], [3.235, 5.838, 20.958], [5.465, 7.698, 15.432], [8.533, 4.085, 22.919], [8.24, 5.857, 18.851], [1.989, 5.831, 22.545], [6.092, 4.085, 22.969], [0.514, 9.333, 21.157], [6.737, 2.428, 17.346], [7.238, 5.834, 22.546], [1.988, 2.332, 22.545], [9.741, 7.477, 19.236], [7.238, 2.333, 22.546], [0.843, 4.082, 22.973], [3.284, 4.084, 22.913], [7.158, 9.822, 13.411], [4.309, 9.379, 17.361], [8.485, 2.335, 20.961], [5.494, 9.504, 14.526], [9.541, 5.782, 17.217], [3.285, 7.585, 22.916], [9.901, 7.582, 21.445], [4.652, 4.085, 21.441], [4.417, 0.639, 19.345], [9.69, 4.136, 19.33], [4.118, 1.953, 17.246], [2.921, 5.912, 18.787], [0.513, 5.832, 21.158], [7.179, 7.615, 19.052], [9.592, 2.637, 17.19], [4.362, 7.611, 19.338], [0.512, 2.332, 21.16], [5.715, 0.549, 17.567], [4.355, 4.085, 19.205], [1.902, 0.575, 18.602], [0.845, 7.582, 22.97], [1.99, 9.331, 22.544], [9.901, 4.082, 21.446], [8.114, 4.031, 10.703], [8.534, 7.584, 22.92], [8.534, 0.583, 22.918], [6.894, 9.318, 17.22], [8.42, 9.403, 18.758], [4.652, 0.586, 21.442], [5.724, 4.152, 17.73], [5.763, 9.335, 21.154], [9.589, 0.595, 19.339], [8.485, 5.836, 20.96], [4.599, 3.991, 15.941], [4.5, 5.918, 15.394], [8.247, 7.118, 14.925], [1.178, 2.601, 12.01], [7.201, 4.111, 19.15], [0.729, 0.546, 15.955], [0.554, 7.823, 14.967], [1.565, 5.776, 17.242], [6.775, 5.836, 17.254], [5.691, 0.601, 15.521], [7.733, 2.394, 14.724], [3.808, 2.54, 12.8], [0.268, 9.31, 8.837], [0.967, 5.436, 10.033], [3.181, 2.178, 14.574]]}, "structure_after_r2SCAN": {"cell_angstrom": [10.5, 10.5, 28.0], "elements": "Si Si O O Si O Si O O O O O Si O O O Si O O O O Si O O Si O O O O O Si O O O O O O Si O O Si O O O Si O O O O O O Si O Si O O O Si O Si Si O Si Si Si Si Si O Si O Si O O O O Hf O Hf O O Hf O O Hf Hf Hf O Hf Hf O Hf O O O O O O O O Hf Hf O O O Hf Hf O Hf O O O O O Hf O O Hf Hf O O O Hf O O O O O Hf O O O Hf Hf O O O O Hf Hf Hf O O O O Mg Rb Mg O Rb O O O O Rb Mg Mg Rb O", "tags": "11101100101010010100111100111001100011101110011100100000011110100000011022212222111112112111122221212221221222112112221111211121112221221121212111111111111111", "positions_angstrom": [[0.987, 8.028, 13.156], [2.905, 5.698, 12.544], [9.65, 7.809, 9.643], [8.092, 8.083, 7.494], [0.012, 1.994, 8.526], [9.973, 7.952, 12.381], [3.524, 4.917, 7.52], [3.116, 3.634, 6.575], [1.886, 8.43, 9.138], [4.098, 6.416, 5.028], [3.724, 6.368, 11.277], [0.769, 2.7, 5.599], [2.994, 10.241, 12.112], [2.774, 8.664, 5.998], [2.64, 6.227, 7.161], [10.01, 3.302, 12.418], [5.498, 5.743, 5.66], [3.752, 5.796, 13.827], [1.29, 6.825, 5.072], [4.812, 10.078, 5.592], [6.068, 0.379, 11.202], [4.442, 6.187, 9.874], [1.561, 6.619, 12.601], [3.591, 9.746, 10.666], [6.309, 0.128, 5.786], [5.06, 5.32, 7.167], [8.239, 9.392, 11.028], [4.404, 7.658, 9.143], [3.554, 4.964, 9.131], [6.863, 2.955, 7.229], [2.055, 2.389, 6.555], [5.158, 1.884, 9.067], [2.563, 1.313, 11.986], [10.346, 6.828, 7.413], [1.585, 2.335, 8.113], [8.13, 5.674, 8.507], [1.666, 9.322, 12.424], [9.077, 2.77, 11.242], [5.542, 2.943, 11.569], [6.619, 6.899, 5.604], [4.184, 3.401, 15.672], [10.184, 0.468, 8.326], [8.02, 6.62, 11.091], [3.594, 10.123, 8.027], [2.75, 7.057, 5.767], [10.299, 2.469, 10.099], [5.944, 5.578, 9.974], [7.452, 1.853, 9.614], [6.418, 1.572, 5.027], [9.166, 7.465, 5.172], [8.365, 1.424, 11.905], [3.431, 10.082, 6.421], [10.021, 4.987, 5.662], [7.791, 7.989, 5.887], [2.642, 0.963, 6.057], [6.151, 4.342, 5.053], [6.517, 0.387, 7.371], [7.466, 10.524, 11.952], [4.05, 10.045, 13.315], [3.373, 8.982, 9.257], [5.942, 1.85, 10.52], [9.66, 3.036, 7.582], [7.525, 5.401, 10.082], [9.029, 7.041, 8.333], [10.364, 6.546, 5.802], [6.956, 3.012, 5.596], [6.589, 1.735, 8.257], [8.534, 3.008, 5.2], [9.867, 3.431, 6.007], [2.507, 4.182, 12.083], [8.929, 7.959, 11.178], [7.341, 9.453, 5.334], [6.791, 8.176, 22.626], [9.184, 9.925, 20.619], [3.984, 1.175, 22.574], [6.31, 8.163, 17.393], [6.462, 2.926, 20.815], [10.6, 1.172, 21.104], [6.791, 1.176, 22.626], [3.934, 9.927, 20.617], [0.872, 8.039, 17.008], [2.486, 4.705, 18.821], [2.777, 3.736, 16.485], [3.56, 2.957, 18.581], [1.054, 4.754, 17.313], [7.935, 9.925, 22.204], [2.517, 8.499, 18.189], [9.089, 2.864, 18.448], [5.349, 8.176, 21.1], [7.879, 1.158, 18.616], [3.71, 10.12, 18.532], [4.935, 6.454, 17.189], [10.238, 9.666, 16.828], [6.462, 6.425, 20.814], [3.933, 2.927, 20.617], [1.542, 1.172, 22.63], [3.933, 6.429, 20.617], [5.839, 8.084, 15.258], [9.232, 4.677, 22.578], [8.915, 6.414, 18.538], [2.687, 6.423, 22.204], [6.791, 4.677, 22.628], [1.212, 9.924, 20.816], [7.46, 2.996, 17.004], [7.936, 6.425, 22.205], [2.686, 2.923, 22.204], [10.414, 8.054, 18.893], [7.936, 2.925, 22.205], [1.541, 4.674, 22.632], [3.982, 4.676, 22.573], [7.18, 9.863, 13.366], [4.824, 10.02, 16.803], [9.183, 2.927, 20.62], [5.53, 9.968, 14.655], [10.187, 6.353, 16.889], [3.983, 8.176, 22.576], [10.599, 8.173, 21.105], [5.35, 4.677, 21.1], [5.136, 1.148, 18.982], [10.377, 4.728, 18.983], [4.862, 2.653, 17.002], [3.496, 6.574, 18.508], [1.211, 6.424, 20.818], [7.848, 8.165, 18.762], [10.321, 3.232, 16.856], [5.0, 8.267, 18.97], [1.211, 2.924, 20.82], [6.408, 1.17, 17.241], [5.068, 4.553, 18.951], [2.605, 1.233, 18.272], [1.543, 8.173, 22.629], [2.688, 9.922, 22.204], [10.599, 4.673, 21.105], [8.162, 4.053, 10.691], [9.232, 8.176, 22.579], [9.232, 1.174, 22.577], [7.424, 9.833, 16.95], [9.064, 9.976, 18.447], [5.351, 1.177, 21.102], [6.375, 4.69, 17.459], [6.461, 9.926, 20.814], [10.283, 1.172, 18.986], [9.183, 6.428, 20.62], [5.404, 4.509, 15.492], [4.78, 6.414, 15.243], [8.612, 7.988, 14.874], [1.243, 2.727, 11.855], [7.874, 4.667, 18.823], [1.32, 1.206, 15.71], [0.899, 8.152, 14.733], [2.233, 6.419, 16.884], [7.427, 6.396, 16.986], [6.306, 1.138, 15.211], [7.754, 3.271, 14.287], [3.915, 2.778, 12.572], [0.308, 9.352, 8.958], [0.998, 5.594, 9.939], [3.843, 2.504, 14.424]]}, "run_times": ["melt and quench of 2 cells with the learned potential PET-MAD, 64 runs (158 atoms): 4,064 to 5,571 s each on 4 vCPUs (AMD EPYC).", "r²SCAN relaxation, 126 runs (158 atoms): 115 to 1,168 s each on 16 vCPUs (AMD EPYC, Intel Xeon).", "HSE06 single point, 4 runs (158 atoms): 514 to 966 s each on 16 vCPUs (AMD EPYC, Intel Xeon)."]}